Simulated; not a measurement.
{"formula": "Ba3Au4Sn2", "space_group": "C2/m", "property": "electric field gradients and quadrupole couplings", "method": {"name": "r²SCAN", "program": "dft", "known_error": "These runs use the DFT code's usual PAW data, as the ground state did."}, "notes": ["The gradients are for atoms at rest. Vzz is the tensor's principal value of largest size. A coupling is the size of eQVzz/h, for the isotope's tabulated quadrupole moment Q (Stone, IAEA, INDC(NDS)-0833, 2021). A site's number counts its element's sites in the structure's order.", "Spin–orbit coupling is left out, which can move the gradients at and beside Au and Sn. In our tests it moved some heavy elements' by next to nothing, and Bi's in Bi₂Se₃ by over half.", "The gradients are those of the magnetic state, whose order, uneven filling of the orbitals or slight distortion can give a site a gradient or an asymmetry that the structure's symmetry forbids. Where it makes a site's atoms differ, the largest is given. An NQR line leaves out the hyperfine field of that order, which would split it."], "caution": "Some of these results are doubtful; see the notes after them.", "structure": {"cell": {"a": 12.547, "b": 4.769, "c": 9.484, "beta": 101.62}, "sites": [["Ba", "2a", 0, 0, 0], ["Ba", "4i", 0.3323, 0, 0.3265], ["Au", "4i", 0.0545, 0, 0.3878], ["Au", "4i", 0.28, 0, 0.9399], ["Sn", "4i", 0.3914, 0, 0.7165]], "relaxed_in": "r²SCAN", "starting_structure": "a calculated one from the Alexandria database"}, "values": {"sites": {"Ba1": {"Vzz_1e21_V_per_m2": -6.53, "asymmetry": 0.86, "isotope": "137Ba", "quadrupole_coupling_size_MHz": 37.3, "highest_NQR_line_MHz": 20.8}, "Ba2": {"Vzz_1e21_V_per_m2": -6.61, "asymmetry": 0.46, "isotope": "137Ba", "quadrupole_coupling_size_MHz": 37.7, "highest_NQR_line_MHz": 19.5}, "Au1": {"Vzz_1e21_V_per_m2": 32.1, "asymmetry": 0.44, "Vzz_axis": "at 89° to its shortest bond (to Sn)", "isotope": "197Au", "quadrupole_coupling_size_MHz": 425, "highest_NQR_line_MHz": 219}, "Au2": {"Vzz_1e21_V_per_m2": 32.2, "asymmetry": 0.29, "Vzz_axis": "at 90° to its shortest bond (to Sn)", "isotope": "197Au", "quadrupole_coupling_size_MHz": 426, "highest_NQR_line_MHz": 216}, "Sn": {"Vzz_1e21_V_per_m2": -12.1, "asymmetry": 0.47}}}, "ground_state": {"method": "r²SCAN", "program": "dft", "energy_above_hull_meV_per_atom": 59, "magnetic_order": "ferromagnetic", "kind_of_order_is_decided_in_this_method": false}, "notes_on_the_results": {"notes": ["By Löwdin's projections in the DFT code, Au1's d orbitals hold 9.68 electrons, and dxy + dx²−y² − (dxz + dyz)/2 − dz² is −0.06, with z along the axis of Vzz; Au2's d orbitals hold 9.72 electrons, and dxy + dx²−y² − (dxz + dyz)/2 − dz² is −0.03, with z along the axis of Vzz. These counts move charge from anions to cations, so they compare only between sites with like neighbours, and to about 0.03 electron. A positive imbalance makes Vzz more positive, but uneven p orbitals, which aren't counted, often outweigh it.", "The gradient at Au1 and Au2 is less sure than the known error says. Those of linear gold(I) were 11 to 38% too small, and those of square-planar gold(III) up to 1.9 mm/s off, most of all where the measured one is near zero.", "At Ba1, Ba2 and Sn, a coarser mesh of k-points may change the gradient by up to a quarter, or by 0.04 × 10²¹ V/m² where it is small.", "Where the asymmetry is near 1, Vzz's sign and axis say little.", "The remaining notes are on the crystal's structure and ground state.", "DFT often gives a metal weak moments that the real one lacks, so this one's may not be real."]}, "run_times": {"this_property": ["r²SCAN single point with electric field gradients (9 atoms, 1,600 k-points, spin-polarised): 5.1 min on 16 vCPUs (Intel Xeon).", "r²SCAN single point with electric field gradients on a coarser k-mesh as a check (9 atoms, 750 k-points, spin-polarised): 83 s on 16 vCPUs (Intel Xeon).", "r²SCAN single point (9 atoms, 384 k-points, spin-polarised): 83 s on 16 vCPUs (AMD EPYC).", "Together these used 2.1 vCPU-hours."]}}